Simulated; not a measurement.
{"formula": "Ag5PdTe6", "space_group": "C2/m", "property": "optical response and colour of a metal", "method": {"name": "r²SCAN+rVV10", "program": "dft", "known_error": "In our tests on 21 metals, its reflectance near 633 nm missed the measured one by 4 percentage points in the median, but by 19 to 28 in copper, TiN and AuAl₂, and in an earlier test by 38 in VN."}, "notes": ["The spectrum is that of independent particles, without local fields or spin–orbit coupling. The free electrons' damping isn't calculated, but taken as 0.1 eV. The transitions between bands are smeared by 0.1 eV, and their lifetimes, which would smooth peaks and dips, are left out.", "A reflectance is a flat surface's at normal incidence, and the colour is that of its mirror reflection in daylight. They and ε are means over polarisations. The film is free-standing and has that mean ε, and the sunlight is AM1.5G. The sphere is far smaller than the wavelength, and a value for a range is a mean over photon energy. The dip is the lowest clear local minimum from 390 to 750 nm, and its place is only rough.", "r²SCAN+rVV10 puts the filled d bands of Ag too high, so any transitions from them begin too low, in a true metal by some tenths of an eV.", "The lowest plasmon is taken as the first energy at which ε₁ rises through zero with an ε₂ under 2, or under 5 if that zero is sharp. The strongest peak of energy loss can lie far higher."], "structure": {"cell": {"a": 7.054, "b": 12.223, "c": 7.123, "beta": 110.13}, "sites": [["Ag", "2a", 0, 0, 0], ["Ag", "4g", 0, 0.3351, 0], ["Ag", "4h", 0, 0.169, 0.5], ["Pd", "2d", 0, 0.5, 0.5], ["Te", "4i", 0.2584, 0, 0.7222], ["Te", "8j", 0.2318, 0.3414, 0.7486]], "relaxed_in": "r²SCAN+rVV10", "starting_structure": "a calculated one from the Alexandria database"}, "values": {"unscreened_plasma_energy_of_free_electrons_eV": 4.29, "least_unscreened_plasma_energy_over_polarisations_eV": 3.36, "polarisation_of_plasmon_and_onset": "in the direction in which the crystal conducts best", "lowest_plasmon_eV": 2.74, "interband_onset_eV": null, "width_of_clear_window_above_plasmon_eV": 0.0, "reflectance_percent": {"450 nm": 25, "550 nm": 66, "633 nm": 76, "650 nm": 76}, "permittivity_at_633_nm": {"ε1": -11, "ε2": 7.0}, "dip_in_reflectance": {"wavelength_nm": 420, "reflectance_percent": 17}, "interband_ε2": {"0.5 eV": 114, "0.75 eV": 73, "1 eV": 38, "1.25 eV": 21, "1.5 eV": 14, "2 eV": 6.4, "3 eV": 3.3, "5 eV": 6.5}, "plasmonic_quality_−ε1/ε2_at_633_nm": 1.5, "colour_CIELAB": {"L*": 84, "a*": -5, "b*": 40, "C*": 41}, "sunlight_absorbed_by_an_opaque_piece_percent": 31, "daylight_through_a_10_nm_film_percent": 54, "width_of_hyperbolic_range_eV": 0.0, "absorption_of_a_small_sphere_in_water_um2_per_um3": {"400 to 700 nm": 35, "700 to 1350 nm": 3.4}, "mean_interband_ε2_from_800_to_2500_nm": 47}, "ground_state": {"method": "r²SCAN+rVV10", "program": "dft", "energy_above_hull_meV_per_atom": 50, "magnetic_order": "none"}, "notes_on_the_results": {"notes": ["The free electrons' plasma energy is 4.29 eV (5.0 at 54° from a, 4.3 along b and 3.4 at 34° from c). The plasmon is given for light polarised in the direction in which the crystal conducts best. With the transitions between bands, the lowest plasmon lies at 2.74 eV, where that polarisation's ε₁ rises through zero and ε₂, with the free electrons' part, is 3.0. With such a loss a zero counts only if its width is under a fifth of its energy, and this one's width is 0.48 eV.", "Up to 8 eV, the mean ε₂ of the transitions between bands has a local peak of 14 at 3.7 eV. For light polarised in the direction in which the crystal conducts best, the ε₂ of the transitions between bands is already over 1 at 0.3 eV, the lowest energy that is looked at, so no onset is given. It is over 1 at the plasmon, so no clear window, in which it would stay under 1, opens there.", "At 633 nm, depending on the polarisation, the reflectance runs from 71 to 78%, a contrast of 7 points.", "Between 0.5 and 5 eV, a small sphere of it in water absorbs with its most prominent peak at 2.49 eV, where its cross-section for each volume is 68 μm² per μm³ and ε is −2.8 + 3.4i for the polarisation that absorbs most. The sphere's plasmon needs ε₁ near −3.5 and a small ε₂.", "From 6.88 eV to 7.11 eV, ε₁ is negative for one polarisation and positive for another, and that is the widest of several such stretches. But to count as hyperbolic it has to be larger in size than ε₂ in both, and no such range is 0.05 eV wide. Within that stretch it comes nearest at 6.95 eV, where ε is −0.21 + 3.0i at 17° from c and 0.18 + 2.7i at 37° from a."]}, "run_times": {"this_property": ["r²SCAN+rVV10 single point with independent-particle optics (12 atoms, 6×6×6 k-mesh, 192 bands, k·p interpolation between the k-points): 61 s on 16 vCPUs (AMD EPYC)."]}}